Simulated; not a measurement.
{"formula": "ScIn2Sn", "space_group": "P4/mmm", "property": "Mössbauer parameters", "of": {"nucleus": "119Sn"}, "method": {"name": "r²SCAN", "program": "dft", "known_error": "In our tests its isomer shifts missed 27 measured ones by 0.12 mm/s on average, and its splittings were typically a quarter off, and too large for tin(II)."}, "notes": ["The parameters are for atoms at rest. Velocities are for the γ ray of 23.87 keV. The splitting has the sign of eQVzz, for the excited level's tabulated quadrupole moment Q of −132 mb (Stone, IAEA, INDC(NDS)-0833, 2021).", "The isomer shift is against CaSnO₃ or SnO₂, from the density at the nucleus by a straight line that is fitted to the measured shifts of 27 sites. How well it ranks similar crystals hasn't been tested.", "Spin–orbit coupling is left out, which can move the gradients at and beside In and Sn. In our tests it moved some heavy elements' by next to nothing, and Bi's in Bi₂Se₃ by over half.", "The remaining notes are on the crystal's structure and ground state.", "r²SCAN puts grey tin, the reference for Sn, about 0.1 eV per atom too far below white tin, the metal (against the real difference in Mehl et al., arXiv:2010.07168). So a metal's formation energy can be about 0.1 eV too high for each Sn atom, as our fit to measured intermetallics also finds, with a wide scatter. That changes its energy above the hull only where elemental Sn is a competing phase."], "structure": {"cell": {"a": 4.402, "c": 4.799}, "sites": [["Sc", "1a", 0, 0, 0], ["In", "2e", 0, 0.5, 0.5], ["Sn", "1c", 0.5, 0.5, 0]], "relaxed_in": "r²SCAN", "starting_structure": "a calculated one, made by putting other elements into a structure from the Materials Project or the Crystallography Open Database and relaxing it with the learned potential PET-OMat"}, "values": {"sites": {"Sn": {"isomer_shift_mm_per_s": 2.37, "quadrupole_splitting_mm_per_s": -1.71, "Vzz_1e21_V_per_m2": 20.7, "asymmetry": 0, "Vzz_axis": "along c"}}}, "ground_state": {"method": "r²SCAN", "program": "dft", "energy_above_hull_meV_per_atom": 38, "magnetic_order": "none"}, "notes_on_the_results": {"notes": ["By Löwdin's projections, Sn's valence shell holds 1.46 s and 2.67 p electrons, of which the p orbital along the axis of Vzz holds 0.70 electrons, and the two across it 0.98 each on average. These counts move charge from anions to cations, so they compare only between sites with like neighbours, and to about 0.03 electron. In our tests such counts followed large changes of a gradient, but not always those of about 10%. In a few test crystals an s electron was worth about +3.6 mm/s of shift, and a p electron −0.4."]}, "run_times": {"this_property": ["r²SCAN single point with electric field gradients (4 atoms, 10,368 k-points): 16 s on 16 vCPUs (AMD EPYC).", "r²SCAN single point with electric field gradients (4 atoms, 4,056 k-points): 21 s on 4 vCPUs (AMD EPYC).", "r²SCAN single point (4 atoms, 2,178 k-points): 18 s on 4 vCPUs (AMD EPYC).", "Together these used 6.9 vCPU-minutes."]}}